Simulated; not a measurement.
{"formula": "BaMg6Ga2", "space_group": "P4/mmm", "property": "orbital make-up of the electronic states", "method": {"name": "r²SCAN, with Löwdin's projections of the states", "program": "our DFT code", "known_error": "In our tests on 61 crystals, our DFT code and VASP agreed within 0.05 eV on a centre and 1 point on a share nine times in ten, but another choice of orbitals often changes a share by 10 to 60% of itself, and typically moves a centre by 0.1 eV, or by 0.3 for an early metal's d and 0.7 for a metal's p."}, "notes": ["Our DFT code projects the states on free atoms' orbitals, made orthogonal by Löwdin's method, and our own script averages over energy, so counts and shares are approximate.", "A shell's centre is the mean energy of the middle 80% of its filled states, over all its element's atoms, and its marks are the means around their 10% and 90% points. Its count includes its share of the bonds, so a formally empty shell has one too.", "Energies are from the Fermi level, and states are counted down to −17 eV. A shell may have gaps between its marks, so its centre is a mean and needn't be a level. Weight in a distant band can pull a mark far out, and the centre too.", "Densities of states are of both spins, and are converged to about 5%, except beside narrow peaks and in dips. Those at the Fermi level are averaged over about 0.1 eV, so beside a steep edge they take in its tail.", "The empty d shell of Ba is projected on for the shares, and not for the counts.", "The d shell of Ba is wide enough to take in part of the neighbours' states, so its weight at the Fermi level can be too high.", "These states are calculated without spin–orbit coupling, which would split Ba 5p."], "caution": "Some of these results are doubtful; see the notes after them.", "structure": {"cell": {"a": 4.722, "c": 9.84}, "sites": [["Ba", "1a", 0, 0, 0], ["Mg", "1b", 0, 0, 0.5], ["Mg", "1d", 0.5, 0.5, 0.5], ["Mg", "4i", 0, 0.5, 0.2886], ["Ga", "2h", 0.5, 0.5, 0.1341]], "relaxed_in": "r²SCAN", "starting_structure": "a calculated one from the Alexandria database"}, "values": {"filled_shells": {"Ba 5p": {"electrons_per_atom": 6.0, "centre_eV": -13.55, "lower_mark_eV": -13.6, "upper_mark_eV": -13.2}, "Ga 4s": {"electrons_per_atom": 1.5, "centre_eV": -6.03, "lower_mark_eV": -7.5, "upper_mark_eV": -2.3}, "Ga 4p": {"electrons_per_atom": 3.3, "centre_eV": -1.79, "lower_mark_eV": -5.0, "upper_mark_eV": -0.4}}, "states_at_the_fermi_level_per_eV_per_atom": 0.37, "mean_states_per_eV_per_atom_in_ranges_from_the_fermi_level": {"−1.5 to 0 eV": 0.5, "−0.3 to 0 eV": 0.41, "0 to 0.3 eV": 0.37, "0 to 1.5 eV": 0.37}, "shares_at_the_fermi_level_percent": {"Ga 4p": 33, "Ba 5d": 15, "Ga 4s": 4, "the rest": 48}, "states_at_the_fermi_level_per_eV_per_atom_of_its_element": {"Ba 5d": 0.51, "Ga 4s": 0.071, "Ga 4p": 0.55}}, "ground_state": {"method": "r²SCAN", "program": "our DFT code", "energy_above_hull_meV_per_atom": 15, "magnetic_order": "none"}, "notes_on_the_results": {"notes": ["Within 1.5 eV of the Fermi level the density of states, per eV and atom and averaged over about 0.1 eV, is highest (0.61) at −0.75 eV. It stays above half of that from −2.63 to +0.62 eV, which reaches beyond those 1.5 eV. Within 1.5 eV of the Fermi level it is lowest (0.29) at +0.75 eV.", "The rest of the states lies in shells that aren't named, such as most elements' outer s, or in no orbital, as between the atoms. At the Fermi level it is so large that the named shells are a poor description. Most metals' empty p shells aren't projected on, so their neighbours' counts and shares take in part of that weight."]}, "run_times": {"this_property": ["Our DFT code, r²SCAN single point with density of states, 2 runs (9 atoms, 256 k-points, 1,372-point k-mesh for the density of states): 14 to 16 s each on 16 vCPUs (AMD EPYC).", "Of these, the runs added for the analysis of the shells (methods run: r²SCAN) used 4.3 vCPU-minutes.", "Of these, the runs added for the analysis of the Fermi level (methods run: r²SCAN) used 3.7 vCPU-minutes.", "A calculation may also rest on runs that weren't added for it."]}}